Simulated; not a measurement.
{"formula": "K2HfSnS4", "space_group": "P2/m", "property": "refractive index and optical absorption", "method": {"name": "r²SCAN+rVV10 by independent particles, moved to HSE06's gap, without excitons, local fields, phonons or spin–orbit coupling", "program": "dft", "known_error": "In our tests on 54 crystals with direct gaps over 1.2 eV, it missed the refractive index measured below the gap by 3% on average, while Abbe numbers were about a quarter too high, and absorption near the edge was often only half the measured."}, "notes": ["Coordinates of k are in the reciprocal axes of the conventional cell."], "caution": "Some of these results are doubtful; see the notes after them.", "structure": {"cell": {"a": 7.085, "b": 3.894, "c": 7.448, "beta": 106.63}, "sites": [["K", "1a", 0, 0, 0], ["K", "1e", 0.5, 0.5, 0], ["Hf", "1f", 0, 0.5, 0.5], ["Sn", "1g", 0.5, 0, 0.5], ["S", "2m", 0.209, 0, 0.6949], ["S", "2n", 0.2339, 0.5, 0.2984]], "relaxed_in": "r²SCAN+rVV10", "starting_structure": "a calculated one from the Alexandria database"}, "values": {"refractive_index_at_long_wavelengths": 2.71, "electronic_permittivity": 7.37, "refractive_index_at_589_nm": 3.4, "refractive_index_at_589_nm_by_polarisation": {"perpendicular to the ab plane": 2.47, "along b": 3.14, "along a": 4.34}, "birefringence_at_long_wavelengths": 0.702, "birefringence_at_589_nm": 1.869, "abbe_number": null, "onset_of_direct_absorption_at_1_per_μm_eV": 1.7, "onset_above_band_gap_eV": 1.11, "onset_of_direct_absorption_at_10_per_μm_eV": 2.26, "direct_absorption_at_589_nm_per_μm": 3.2, "efficiency_of_an_ideal_solar_cell_0.5_μm_thick_by_direct_absorption_percent": 7.5}, "ground_state": {"method": "r²SCAN+rVV10", "program": "dft", "energy_above_hull_meV_per_atom": 23, "magnetic_order": "none"}, "notes_on_the_results": {"notes": ["Every transition is moved up by 0.43 eV, which makes the least direct gap 0.79 eV, as in HSE06. The band gap in HSE06 is 0.59 eV, and without phonons nothing is absorbed between the two.", "The transition across r²SCAN+rVV10's least direct gap, at the zone-boundary point k = (0.5, 0, 0), is weak: its Kane energy 2|p|²/m is 0.03 eV, as a mean over polarisations. The first transition at that point whose mean Kane energy is 1 eV or more lies 1.41 eV higher.", "Direct absorption that is under 1 per μm, but can still matter in a thick piece, begins at the least direct gap of 0.79 eV.", "Some polarisation reaches 1 per μm at 1.64 eV, and at 2.77 eV all of them do, a spread of 1.14 eV. The first polarisation lies along b and the last perpendicular to the ab plane, 90° apart.", "Up to 8 eV, the mean ε₂, smoothed by 0.1 eV, has peaks of 10 at 2.8 eV and 7.8 at 6.8 eV.", "Light of 589 nm lies above the direct gap, so the index there is the real part of a complex one, which we haven't tested and which can change fast with the wavelength. The mean index rises by 0.3200 from 656 to 486 nm, for an Abbe number of 7.5, which doesn't count, since the crystal absorbs at or near those wavelengths.", "Sunlight (AM1.5G) offers 62.6 mA/cm² above the band gap of 0.59 eV, of which a film 500 nm thick on a mirror, with no reflection at its front, absorbs 26.9 by direct transitions. With only the radiative loss of a perfect absorber with that gap, a film's efficiency would be 7.5%. That is as uncertain as the absorption near the edge.", "The shift exceeds the gap that it corrects, so the strength of the absorption near the edge is uncertain.", "The onsets share the error of HSE06's gap. In our tests on 27 semiconductors to which it gave under 1 eV, HSE06 missed the measured gap by 0.2 eV on average.", "The remaining notes are on the crystal's structure and ground state.", "In r²SCAN+rVV10, a gap as narrow as this crystal's is often half the real one, or less."]}, "run_times": {"this_property": ["HSE06 single point with band energies, 2 runs (8 atoms, 80 k-points): 26 s (bands at 5 k-points) and 29 s (bands at 4 k-points) on 16 vCPUs (Intel Xeon).", "r²SCAN+rVV10 single point with independent-particle optics (8 atoms, 168 k-points, 84-point k-mesh for the optics, 83 bands, k·p interpolation between the k-points): 71 s on 4 vCPUs (Intel Xeon).", "r²SCAN+rVV10 single point with independent-particle optics (8 atoms, 168 k-points, 1 k-point for the optics, 16 empty bands): 38 s on 4 vCPUs (Intel Xeon).", "Together these used 22 vCPU-minutes."]}}